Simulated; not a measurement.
{"material": "amorphous Si₁O₀.₈N₀.₈ on Si", "family": "amorphous insulators on silicon, germanium and other cubic channels", "design": {"channel": "Si", "host": "Si", "guest": null, "share": 0.5, "nitrogen": 0.5}, "what": "one periodic stack of amorphous Si₁O₀.₈N₀.₈ and Si(001), with two interfaces", "formula": "N50O49Si142", "method": "A stack is periodic, with two abrupt interfaces on Si(001), and has no native oxide, interlayer, hydrogen or fixed charge. The insulator has just enough extra anions to take the electrons of the faces' cut bonds. The insulator was melted and quenched between the faces by the learned potential PET-MAD, with every mass set to 25 u, under restraints that keep the channel whole, its back bonds free of anions, the anions apart and the film unpolarised. Then r²SCAN relaxed it for up to about eight steps at one k-point, with the channel's inner planes held, and lined up the two sides by the potentials at their atoms. The insulator's edges are medians over 5 cells of the glass alone, which PET-MAD quenched and r²SCAN relaxed. They are from PBE0 with 1/ε∞ of exact exchange, in one snapshot of PET-MAD's zero-point and 300 K vibrations. The channel's edges are HSE06's at r²SCAN's lattice, with the valence edge raised as spin–orbit coupling raises r²SCAN's. The code is our DFT code, but for the channel's lattice and spin–orbit shift and the glass's ε∞, which are VASP's.", "check_against_measurements": {"summary": "This method failed its check, against internal photoemission from one group on 12 channels and photoemission from seven groups on silicon. Between channels, a change in the insulator's conduction edge over the channel's valence edge was 0.68 eV off (root mean square), where 0.5 was allowed and predicting no change gives 0.70. A change of insulator was 0.69 eV off for electrons, against 0.64, and 0.87 for holes, against 0.92. Without silica, both were about twice as far off as predicting no change. Against internal photoemission, the conduction edges of insulators other than silica lay 0.5 eV too low on silicon, on average, and 0.5 eV too high on germanium. Barriers for holes were 0.7 eV too high on average, and Al₂O₃'s and HfO₂'s on silicon 0.9 to 2.3 eV too high. Nine of the alloy channels weren't compared, SiGe among them. The channel's gap, which the barrier for electrons subtracts, is unchecked, as are the density, the permittivity and the bonds.", "properties": {}}, "caveats": ["The potential feels no long-range field, and it sets where the ions near the interface end up, and so the interface's dipole. Melting eight pairs again in r²SCAN moved their mean barriers by up to 0.7 eV, and the standard errors leave that out.", "A stack has a gap if r²SCAN gives it over 0.3 eV at its one k-point. The others are averaged in, and the mean is unsound if they are the majority.", "By our own rule, a cell is partly crystallised if its cations' strongest Bragg peak is over half a perfect crystal's. Glassy ones have 0.15 to 0.4 of it, and some lie between.", "The hybrid's gaps of these glasses can miss those of real films by about 2 eV either way. Silica's is 9.9 eV against a measured 8.9 (Afanas'ev and Stesmans, 2000)."], "against_photoemission": "This very pair wasn't compared. In the check's SiO₂ on Si, the insulator's conduction edge over the channel's valence edge is 0.11 eV below the median of 3 series of measurements (whose values span 0.2 eV), and the barrier for holes is 1.13 eV above the median of 5 series of measurements (whose values span 0.5 eV). Nitrogen moves the valence edge, and this design may miss by another amount.", "this_stack": {"electron_barrier_ev": null, "hole_barrier_ev": null, "r2scan_gap_at_one_k_point_ev": 0.026}, "mean_of_all_stacks": {"electron_barrier_ev": null, "hole_barrier_ev": null, "percent_with_a_gap": 20.0}, "partly_crystallised": false, "strongest_bragg_peak_of_the_cations": 0.171, "mean_atom_of_the_channel_faces": {"bonds_to_insulator_anions": 1.812, "bonds_to_insulator_cations": 0.125, "bonds_along_the_face": 0.125, "share_with_under_four_bonds": 0.125}, "largest_force_left_ev_angstrom": 0.072, "quench_ps": 13.8, "structure_from_learned_potential": {"lattice_angstrom": [[10.88, 0.0, 0.0], [0.0, 10.88, 0.0], [0.0, 0.0, 31.856]], "sites_fractional": [["Si", 0.9767, 0.9799, 0.426], ["Si", 0.2874, 0.3078, 0.4308], ["Si", 0.0079, 0.5574, 0.4306], ["Si", 0.1944, 0.7187, 0.4347], ["Si", 0.5171, 0.0588, 0.4349], ["Si", 0.7235, 0.2423, 0.4169], ["Si", 0.519, 0.4864, 0.4313], ["Si", 0.7419, 0.805, 0.4201], ["Si", 0.1235, 0.3998, 0.3891], ["Si", 0.372, 0.145, 0.3875], ["Si", 0.1249, 0.8719, 0.3861], ["Si", 0.3804, 0.6339, 0.3947], ["Si", 0.6168, 0.3813, 0.3763], ["Si", 0.8781, 0.1284, 0.3825], ["Si", 0.6108, 0.9174, 0.3792], ["Si", 0.8613, 0.6431, 0.3845], ["Si", 0.0075, 0.2608, 0.3441], ["Si", 0.2534, 0.0036, 0.3451], ["Si", 0.9994, 0.753, 0.3413], ["Si", 0.2584, 0.511, 0.3449], ["Si", 0.4942, 0.2492, 0.3392], ["Si", 0.7577, 0.0089, 0.3381], ["Si", 0.4974, 0.759, 0.3451], ["Si", 0.7542, 0.5052, 0.3405], ["Si", 0.125, 0.125, 0.2988], ["Si", 0.375, 0.375, 0.2988], ["Si", 0.125, 0.625, 0.2988], ["Si", 0.375, 0.875, 0.2988], ["Si", 0.625, 0.125, 0.2988], ["Si", 0.875, 0.375, 0.2988], ["Si", 0.625, 0.625, 0.2988], ["Si", 0.875, 0.875, 0.2988], ["Si", 0.0, 0.0, 0.2561], ["Si", 0.25, 0.25, 0.2561], ["Si", 0.0, 0.5, 0.2561], ["Si", 0.25, 0.75, 0.2561], ["Si", 0.5, 0.0, 0.2561], ["Si", 0.75, 0.25, 0.2561], ["Si", 0.5, 0.5, 0.2561], ["Si", 0.75, 0.75, 0.2561], ["Si", 0.125, 0.375, 0.2134], ["Si", 0.375, 0.125, 0.2134], ["Si", 0.125, 0.875, 0.2134], ["Si", 0.375, 0.625, 0.2134], ["Si", 0.625, 0.375, 0.2134], ["Si", 0.875, 0.125, 0.2134], ["Si", 0.625, 0.875, 0.2134], ["Si", 0.875, 0.625, 0.2134], ["Si", 0.0, 0.25, 0.1708], ["Si", 0.25, 0.0, 0.1708], ["Si", 0.0, 0.75, 0.1708], ["Si", 0.25, 0.5, 0.1708], ["Si", 0.5, 0.25, 0.1708], ["Si", 0.75, 0.0, 0.1708], ["Si", 0.5, 0.75, 0.1708], ["Si", 0.75, 0.5, 0.1708], ["Si", 0.125, 0.125, 0.1281], ["Si", 0.375, 0.375, 0.1281], ["Si", 0.125, 0.625, 0.1281], ["Si", 0.375, 0.875, 0.1281], ["Si", 0.625, 0.125, 0.1281], ["Si", 0.875, 0.375, 0.1281], ["Si", 0.625, 0.625, 0.1281], ["Si", 0.875, 0.875, 0.1281], ["Si", 0.0066, 0.989, 0.082], ["Si", 0.2539, 0.2414, 0.0839], ["Si", 0.0166, 0.4833, 0.0897], ["Si", 0.2522, 0.7443, 0.0809], ["Si", 0.5072, 0.9931, 0.0875], ["Si", 0.7541, 0.2392, 0.0858], ["Si", 0.4989, 0.5011, 0.0831], ["Si", 0.7546, 0.7437, 0.0833], ["Si", 0.1251, 0.362, 0.0415], ["Si", 0.3703, 0.0967, 0.0442], ["Si", 0.1131, 0.8506, 0.0335], ["Si", 0.3886, 0.6312, 0.0351], ["Si", 0.6113, 0.3509, 0.0454], ["Si", 0.8835, 0.119, 0.0413], ["Si", 0.6297, 0.8789, 0.0413], ["Si", 0.8874, 0.5965, 0.0499], ["Si", 0.9893, 0.2467, 0.9938], ["Si", 0.2878, 0.9376, 0.9993], ["Si", 0.0026, 0.6775, 0.9937], ["Si", 0.2376, 0.5056, 0.0008], ["Si", 0.5082, 0.2034, 0.0016], ["Si", 0.7383, 0.0243, 0.9969], ["Si", 0.4871, 0.8223, 0.9882], ["Si", 0.777, 0.4448, 0.0131], ["N", 0.5245, 0.6556, 0.6035], ["Si", 0.8768, 0.9832, 0.9095], ["N", 0.7381, 0.5481, 0.9128], ["Si", 0.2117, 0.9281, 0.8515], ["Si", 0.1143, 0.0437, 0.9295], ["Si", 0.1822, 0.4798, 0.724], ["N", 0.5201, 0.2655, 0.8046], ["N", 0.9252, 0.5205, 0.4765], ["N", 0.1301, 0.6, 0.9729], ["O", 0.3709, 0.0417, 0.742], ["O", 0.8352, 0.6157, 0.7225], ["N", 0.923, 0.2108, 0.743], ["N", 0.413, 0.0784, 0.5715], ["O", 0.1649, 0.3411, 0.7556], ["O", 0.0226, 0.0189, 0.4726], ["Si", 0.0255, 0.1401, 0.8516], ["O", 0.6578, 0.4683, 0.8027], ["N", 0.5259, 0.4372, 0.6625], ["Si", 0.7803, 0.4416, 0.48], ["Si", 0.6621, 0.0921, 0.6498], ["O", 0.7412, 0.7015, 0.5272], ["Si", 0.0073, 0.2739, 0.5686], ["N", 0.6468, 0.5289, 0.4656], ["Si", 0.5332, 0.862, 0.4931], ["Si", 0.1528, 0.505, 0.9281], ["O", 0.1335, 0.0913, 0.7482], ["Si", 0.0349, 0.3038, 0.7254], ["O", 0.7223, 0.8576, 0.8008], ["O", 0.8664, 0.7971, 0.6758], ["O", 0.2603, 0.5839, 0.7479], ["O", 0.6144, 0.005, 0.6129], ["O", 0.5008, 0.9181, 0.8006], ["O", 0.0092, 0.463, 0.9181], ["N", 0.49, 0.5395, 0.8596], ["N", 0.3224, 0.2567, 0.6338], ["Si", 0.5977, 0.824, 0.7739], ["Si", 0.7489, 0.8434, 0.5474], ["O", 0.9744, 0.9375, 0.6146], ["Si", 0.4347, 0.6994, 0.5631], ["N", 0.4269, 0.6624, 0.6946], ["O", 0.6391, 0.1367, 0.9931], ["N", 0.0236, 0.4601, 0.7183], ["N", 0.0075, 0.1161, 0.554], ["N", 0.786, 0.0106, 0.6671], ["Si", 0.3911, 0.3478, 0.9324], ["O", 0.3462, 0.872, 0.8666], ["O", 0.5665, 0.084, 0.6892], ["Si", 0.989, 0.0715, 0.7612], ["O", 0.4533, 0.4555, 0.7498], ["O", 0.766, 0.2572, 0.8032], ["O", 0.683, 0.55, 0.9933], ["N", 0.3636, 0.3275, 0.8797], ["O", 0.864, 0.8836, 0.434], ["N", 0.6801, 0.8402, 0.7264], ["N", 0.4305, 0.2084, 0.9534], ["N", 0.4958, 0.9541, 0.9495], ["O", 0.3537, 0.0399, 0.6601], ["Si", 0.4128, 0.0701, 0.9275], ["N", 0.8722, 0.331, 0.5887], ["O", 0.9237, 0.9578, 0.7375], ["Si", 0.3286, 0.1041, 0.6133], ["Si", 0.7807, 0.9663, 0.7202], ["N", 0.293, 0.7355, 0.5656], ["Si", 0.6345, 0.6632, 0.493], ["O", 0.5095, 0.4421, 0.9378], ["Si", 0.5178, 0.6054, 0.6594], ["O", 0.8326, 0.1379, 0.491], ["O", 0.1875, 0.0548, 0.6059], ["O", 0.8734, 0.3538, 0.9865], ["Si", 0.904, 0.5199, 0.6891], ["Si", 0.8796, 0.4935, 0.6019], ["O", 0.7968, 0.4138, 0.6803], ["N", 0.6673, 0.6558, 0.6635], ["N", 0.651, 0.299, 0.7274], ["Si", 0.7254, 0.2812, 0.579], ["Si", 0.3426, 0.4762, 0.86], ["Si", 0.4166, 0.6033, 0.7417], ["Si", 0.4114, 0.2178, 0.8424], ["Si", 0.7666, 0.2181, 0.7546], ["O", 0.1137, 0.817, 0.8547], ["N", 0.4022, 0.3978, 0.4457], ["O", 0.8061, 0.3451, 0.4415], ["O", 0.2163, 0.7874, 0.4794], ["N", 0.0684, 0.3659, 0.5278], ["Si", 0.6056, 0.4596, 0.8973], ["N", 0.6124, 0.921, 0.5356], ["N", 0.853, 0.864, 0.8739], ["Si", 0.0755, 0.9913, 0.5819], ["Si", 0.5846, 0.5898, 0.8196], ["O", 0.268, 0.4414, 0.8171], ["N", 0.6599, 0.1589, 0.5522], ["N", 0.6261, 0.1688, 0.4534], ["Si", 0.7256, 0.816, 0.8488], ["Si", 0.513, 0.3208, 0.7537], ["N", 0.7565, 0.9786, 0.9444], ["O", 0.2112, 0.2566, 0.4716], ["Si", 0.1787, 0.3101, 0.6486], ["N", 0.4422, 0.0854, 0.873], ["N", 0.0625, 0.2796, 0.8355], ["Si", 0.7551, 0.7227, 0.7], ["N", 0.4963, 0.7108, 0.5136], ["Si", 0.185, 0.7598, 0.5306], ["O", 0.4177, 0.2539, 0.7118], ["Si", 0.6853, 0.6694, 0.611], ["Si", 0.8987, 0.5678, 0.9141], ["Si", 0.2605, 0.0719, 0.775], ["O", 0.2659, 0.0093, 0.9481], ["N", 0.9526, 0.5546, 0.6416], ["N", 0.7662, 0.8046, 0.5992], ["N", 0.6413, 0.7854, 0.4595], ["O", 0.09, 0.2424, 0.6826], ["Si", 0.9318, 0.0485, 0.5126], ["O", 0.107, 0.8819, 0.5477], ["Si", 0.656, 0.3311, 0.8265], ["Si", 0.6627, 0.3542, 0.6752], ["N", 0.2634, 0.4174, 0.9553], ["Si", 0.6265, 0.896, 0.9282], ["O", 0.9291, 0.5545, 0.559], ["N", 0.5221, 0.6775, 0.7782], ["O", 0.1156, 0.6267, 0.5199], ["O", 0.2358, 0.5486, 0.888], ["Si", 0.7009, 0.2022, 0.5027], ["N", 0.6131, 0.7581, 0.9547], ["N", 0.6074, 0.8867, 0.8754], ["O", 0.8624, 0.9242, 0.5291], ["N", 0.058, 0.1574, 0.9588], ["N", 0.671, 0.2463, 0.6333], ["N", 0.2925, 0.1941, 0.8064], ["N", 0.6515, 0.3283, 0.8775], ["Si", 0.7206, 0.6441, 0.9562], ["O", 0.1026, 0.309, 0.6059], ["N", 0.1506, 0.0575, 0.8763], ["N", 0.7273, 0.3504, 0.5203], ["O", 0.7325, 0.532, 0.5961], ["Si", 0.0166, 0.5167, 0.5218], ["N", 0.4501, 0.9615, 0.4666], ["O", 0.7255, 0.0752, 0.7497], ["Si", 0.4236, 0.0962, 0.6993], ["Si", 0.5581, 0.0419, 0.5673], ["O", 0.9824, 0.0529, 0.8112], ["N", 0.8824, 0.6686, 0.9577], ["Si", 0.4757, 0.9376, 0.8513], ["O", 0.6922, 0.6715, 0.8425], ["O", 0.9095, 0.1119, 0.8852], ["Si", 0.9954, 0.8046, 0.8847], ["Si", 0.8493, 0.891, 0.6368], ["O", 0.9714, 0.6574, 0.8813], ["N", 0.2504, 0.4291, 0.6779], ["Si", 0.1867, 0.3144, 0.8095], ["Si", 0.2242, 0.3237, 0.5189], ["O", 0.2361, 0.9504, 0.8021], ["Si", 0.3908, 0.3565, 0.6689], ["N", 0.0149, 0.9142, 0.9268]]}, "structure_after_r2scan": {"lattice_angstrom": [[10.88, 0.0, 0.0], [0.0, 10.88, 0.0], [0.0, 0.0, 31.856]], "sites_fractional": [["Si", 0.9782, 0.9749, 0.4269], ["Si", 0.2919, 0.3033, 0.4297], ["Si", 0.0106, 0.5535, 0.4316], ["Si", 0.1965, 0.7124, 0.4355], ["Si", 0.5204, 0.0527, 0.4359], ["Si", 0.726, 0.2373, 0.4177], ["Si", 0.5209, 0.4791, 0.4333], ["Si", 0.7446, 0.8014, 0.4217], ["Si", 0.1235, 0.3978, 0.3879], ["Si", 0.376, 0.1377, 0.3867], ["Si", 0.1269, 0.8676, 0.3868], ["Si", 0.3805, 0.6304, 0.3948], ["Si", 0.619, 0.3775, 0.3771], ["Si", 0.8804, 0.1248, 0.3833], ["Si", 0.6132, 0.9108, 0.3793], ["Si", 0.8624, 0.6397, 0.3851], ["Si", 0.0069, 0.2583, 0.3441], ["Si", 0.252, 0.0006, 0.3449], ["Si", 0.9987, 0.7519, 0.3418], ["Si", 0.2592, 0.5095, 0.3446], ["Si", 0.4951, 0.2484, 0.3395], ["Si", 0.7567, 0.0084, 0.3387], ["Si", 0.4966, 0.7558, 0.3452], ["Si", 0.7533, 0.5042, 0.3411], ["Si", 0.125, 0.125, 0.2988], ["Si", 0.375, 0.375, 0.2988], ["Si", 0.125, 0.625, 0.2988], ["Si", 0.375, 0.875, 0.2988], ["Si", 0.625, 0.125, 0.2988], ["Si", 0.875, 0.375, 0.2988], ["Si", 0.625, 0.625, 0.2988], ["Si", 0.875, 0.875, 0.2988], ["Si", 0.0, 0.0, 0.2561], ["Si", 0.25, 0.25, 0.2561], ["Si", 0.0, 0.5, 0.2561], ["Si", 0.25, 0.75, 0.2561], ["Si", 0.5, 0.0, 0.2561], ["Si", 0.75, 0.25, 0.2561], ["Si", 0.5, 0.5, 0.2561], ["Si", 0.75, 0.75, 0.2561], ["Si", 0.125, 0.375, 0.2134], ["Si", 0.375, 0.125, 0.2134], ["Si", 0.125, 0.875, 0.2134], ["Si", 0.375, 0.625, 0.2134], ["Si", 0.625, 0.375, 0.2134], ["Si", 0.875, 0.125, 0.2134], ["Si", 0.625, 0.875, 0.2134], ["Si", 0.875, 0.625, 0.2134], ["Si", 0.0, 0.25, 0.1708], ["Si", 0.25, 0.0, 0.1708], ["Si", 0.0, 0.75, 0.1708], ["Si", 0.25, 0.5, 0.1708], ["Si", 0.5, 0.25, 0.1708], ["Si", 0.75, 0.0, 0.1708], ["Si", 0.5, 0.75, 0.1708], ["Si", 0.75, 0.5, 0.1708], ["Si", 0.125, 0.125, 0.1281], ["Si", 0.375, 0.375, 0.1281], ["Si", 0.125, 0.625, 0.1281], ["Si", 0.375, 0.875, 0.1281], ["Si", 0.625, 0.125, 0.1281], ["Si", 0.875, 0.375, 0.1281], ["Si", 0.625, 0.625, 0.1281], ["Si", 0.875, 0.875, 0.1281], ["Si", 0.0079, 0.9899, 0.0823], ["Si", 0.2552, 0.2413, 0.0844], ["Si", 0.0165, 0.4849, 0.0895], ["Si", 0.2499, 0.7449, 0.0813], ["Si", 0.5079, 0.9932, 0.0874], ["Si", 0.7542, 0.241, 0.0861], ["Si", 0.4997, 0.5014, 0.0838], ["Si", 0.7541, 0.745, 0.0839], ["Si", 0.1278, 0.3632, 0.0423], ["Si", 0.3721, 0.0993, 0.0441], ["Si", 0.1125, 0.8513, 0.0334], ["Si", 0.3825, 0.6274, 0.037], ["Si", 0.6108, 0.3537, 0.0462], ["Si", 0.8848, 0.1206, 0.0424], ["Si", 0.6327, 0.8808, 0.0414], ["Si", 0.8873, 0.6014, 0.0507], ["Si", 0.9895, 0.252, 0.995], ["Si", 0.2852, 0.9432, 0.9995], ["Si", 0.0008, 0.6819, 0.9941], ["Si", 0.2357, 0.5079, 0.0001], ["Si", 0.509, 0.2072, 0.002], ["Si", 0.7387, 0.0282, 0.9978], ["Si", 0.4918, 0.8295, 0.9878], ["Si", 0.7766, 0.4509, 0.0141], ["N", 0.5277, 0.6509, 0.6037], ["Si", 0.8762, 0.9891, 0.9098], ["N", 0.7372, 0.553, 0.9128], ["Si", 0.2127, 0.9348, 0.8522], ["Si", 0.1131, 0.0482, 0.9299], ["Si", 0.1835, 0.4809, 0.7228], ["N", 0.5201, 0.2712, 0.8044], ["N", 0.9284, 0.5131, 0.4775], ["N", 0.1279, 0.6017, 0.9739], ["O", 0.3708, 0.0437, 0.7423], ["O", 0.8329, 0.614, 0.7238], ["N", 0.9239, 0.2134, 0.7432], ["N", 0.4125, 0.067, 0.572], ["O", 0.1646, 0.345, 0.7553], ["O", 0.0257, 0.0142, 0.4735], ["Si", 0.0264, 0.1461, 0.8516], ["O", 0.6594, 0.4744, 0.8029], ["N", 0.5271, 0.4344, 0.6626], ["Si", 0.7826, 0.4349, 0.4813], ["Si", 0.6626, 0.0898, 0.6498], ["O", 0.7429, 0.6943, 0.5287], ["Si", 0.0062, 0.2671, 0.5709], ["N", 0.6479, 0.5206, 0.4677], ["Si", 0.5363, 0.8548, 0.4937], ["Si", 0.1515, 0.5093, 0.9277], ["O", 0.1336, 0.0952, 0.7489], ["Si", 0.0361, 0.304, 0.7246], ["O", 0.7209, 0.8633, 0.8009], ["O", 0.867, 0.7963, 0.6771], ["O", 0.2615, 0.5861, 0.7464], ["O", 0.612, 0.0012, 0.6137], ["O", 0.5004, 0.9217, 0.801], ["O", 0.0075, 0.468, 0.9185], ["N", 0.49, 0.5448, 0.8595], ["N", 0.3238, 0.2523, 0.6335], ["Si", 0.5972, 0.8281, 0.7737], ["Si", 0.751, 0.8372, 0.5481], ["O", 0.9776, 0.9317, 0.6157], ["Si", 0.4356, 0.6911, 0.5635], ["N", 0.431, 0.6622, 0.6939], ["O", 0.6408, 0.1413, 0.9948], ["N", 0.0254, 0.4606, 0.7163], ["N", 0.0113, 0.1093, 0.5546], ["N", 0.7877, 0.0095, 0.667], ["Si", 0.3915, 0.3525, 0.932], ["O", 0.3469, 0.8797, 0.868], ["O", 0.5688, 0.0826, 0.6899], ["Si", 0.9892, 0.0744, 0.7615], ["O", 0.4537, 0.4572, 0.7494], ["O", 0.766, 0.2598, 0.8033], ["O", 0.6837, 0.5546, 0.9934], ["N", 0.3635, 0.3328, 0.8795], ["O", 0.8656, 0.8794, 0.4361], ["N", 0.6808, 0.8407, 0.7267], ["N", 0.4316, 0.2138, 0.9539], ["N", 0.4966, 0.9603, 0.9507], ["O", 0.3577, 0.0356, 0.6601], ["Si", 0.4136, 0.0759, 0.9275], ["N", 0.8728, 0.3242, 0.5908], ["O", 0.925, 0.959, 0.7383], ["Si", 0.3286, 0.099, 0.6138], ["Si", 0.7828, 0.9666, 0.7202], ["N", 0.2933, 0.7221, 0.5672], ["Si", 0.6363, 0.6564, 0.4943], ["O", 0.5086, 0.448, 0.9374], ["Si", 0.5204, 0.6004, 0.6584], ["O", 0.833, 0.1304, 0.4923], ["O", 0.1875, 0.0503, 0.6071], ["O", 0.8743, 0.3586, 0.9888], ["Si", 0.9003, 0.5198, 0.69], ["Si", 0.8802, 0.4872, 0.6023], ["O", 0.7995, 0.4091, 0.6804], ["N", 0.6696, 0.6514, 0.6639], ["N", 0.6518, 0.3001, 0.7275], ["Si", 0.7251, 0.2773, 0.5787], ["Si", 0.342, 0.4814, 0.8596], ["Si", 0.4179, 0.6045, 0.7414], ["Si", 0.4119, 0.2235, 0.8421], ["Si", 0.7672, 0.2196, 0.7547], ["O", 0.115, 0.8237, 0.8557], ["N", 0.4044, 0.3894, 0.4483], ["O", 0.8079, 0.3378, 0.4432], ["O", 0.2195, 0.7802, 0.4806], ["N", 0.0683, 0.351, 0.5275], ["Si", 0.6036, 0.4667, 0.8967], ["N", 0.6147, 0.9142, 0.5364], ["N", 0.8517, 0.8692, 0.8746], ["Si", 0.0787, 0.9824, 0.5826], ["Si", 0.5846, 0.5954, 0.8193], ["O", 0.2679, 0.447, 0.8168], ["N", 0.6563, 0.1552, 0.5526], ["N", 0.6274, 0.1642, 0.454], ["Si", 0.7245, 0.8223, 0.8489], ["Si", 0.5136, 0.3223, 0.753], ["N", 0.7574, 0.9834, 0.9455], ["O", 0.2046, 0.2439, 0.4664], ["Si", 0.1817, 0.3072, 0.6486], ["N", 0.4438, 0.092, 0.8734], ["N", 0.064, 0.2863, 0.8363], ["Si", 0.7549, 0.7221, 0.7007], ["N", 0.4978, 0.7049, 0.5143], ["Si", 0.188, 0.749, 0.5313], ["O", 0.4193, 0.2534, 0.7115], ["Si", 0.6888, 0.6651, 0.6112], ["Si", 0.8977, 0.5736, 0.9137], ["Si", 0.2609, 0.076, 0.7751], ["O", 0.2647, 0.0139, 0.9492], ["N", 0.9437, 0.5618, 0.6422], ["N", 0.7691, 0.8006, 0.6], ["N", 0.645, 0.7779, 0.4609], ["O", 0.0929, 0.2397, 0.6826], ["Si", 0.9332, 0.0414, 0.5131], ["O", 0.1111, 0.8726, 0.5488], ["Si", 0.6567, 0.3363, 0.8258], ["Si", 0.6642, 0.351, 0.6748], ["N", 0.2625, 0.4212, 0.955], ["Si", 0.6279, 0.9022, 0.9282], ["O", 0.9407, 0.5419, 0.5603], ["N", 0.5213, 0.6812, 0.7778], ["O", 0.1231, 0.6136, 0.5196], ["O", 0.2359, 0.5542, 0.8882], ["Si", 0.7018, 0.196, 0.5034], ["N", 0.6138, 0.7635, 0.9551], ["N", 0.6072, 0.8939, 0.8758], ["O", 0.8657, 0.9171, 0.53], ["N", 0.0579, 0.1599, 0.9611], ["N", 0.6707, 0.2435, 0.6331], ["N", 0.292, 0.1987, 0.8066], ["N", 0.6506, 0.335, 0.8771], ["Si", 0.7206, 0.6482, 0.956], ["O", 0.1034, 0.3116, 0.6064], ["N", 0.1519, 0.0645, 0.8772], ["N", 0.7331, 0.3432, 0.5221], ["O", 0.7349, 0.5274, 0.5956], ["Si", 0.0225, 0.5056, 0.5217], ["N", 0.4533, 0.955, 0.4673], ["O", 0.7278, 0.0763, 0.7499], ["Si", 0.4259, 0.0946, 0.6994], ["Si", 0.5603, 0.0353, 0.5673], ["O", 0.9828, 0.0579, 0.8118], ["N", 0.8814, 0.6718, 0.9581], ["Si", 0.4757, 0.944, 0.8514], ["O", 0.69, 0.6782, 0.843], ["O", 0.9123, 0.1181, 0.8864], ["Si", 0.9951, 0.8113, 0.8849], ["Si", 0.8509, 0.8881, 0.6375], ["O", 0.9726, 0.6639, 0.882], ["N", 0.2533, 0.4262, 0.6777], ["Si", 0.1871, 0.3196, 0.8092], ["Si", 0.1969, 0.262, 0.5171], ["O", 0.2378, 0.9556, 0.8029], ["Si", 0.3927, 0.3537, 0.6681], ["N", 0.0141, 0.9195, 0.9274]]}, "definitions": "The barrier for holes is the channel's valence edge less the insulator's, and that for electrons is the insulator's conduction edge less the channel's. By our own rule, the glass's valence edge passes over one filled level for every 20 anions, which in oxides usually puts it 0.2 to 0.7 eV under the highest, and with nitrogen can put it further. Its conduction edge passes over up to as many empty levels that are spread over fewer than ten atoms.", "notes_on_the_results": {"why_null": "Most of this design's stacks have no gap, so charge can cross their interfaces and pin the line-up. The mean barriers are left null, as are those of each stack with no gap."}, "run_times": ["r²SCAN and HSE06 on the channel's crystal in our DFT code (8 atoms): 26 s on 16 vCPUs (Intel Xeon).", "melt, quench and vibrations of the glass with PET-MAD, 6 runs (125 atoms): 1,807 to 3,124 s each on 4 vCPUs (AMD EPYC).", "r²SCAN relaxation of the glass in our DFT code, 5 runs (125 atoms): 89 to 434 s each on 16 vCPUs (AMD EPYC).", "levels of the glass in our DFT code, once with HSE06 and twice with dielectric-dependent PBE0, 5 runs (125 atoms): 281 to 481 s each on 16 vCPUs (AMD EPYC, Intel Xeon).", "r²SCAN relaxation of the glass in our DFT code, with no result: 279 s on 16 vCPUs (AMD EPYC).", "melt and quench of the insulator on the channel with PET-MAD, 10 runs (241 atoms): 1,400 to 1,699 s each on 16 vCPUs (AMD EPYC, Intel Xeon).", "r²SCAN relaxation of the stack in our DFT code, 10 runs (241 atoms): 78 to 253 s each on 16 vCPUs (AMD EPYC, Intel Xeon)."]}